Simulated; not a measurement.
{"formula": "SrRh2SnP", "space_group": "P4/nmm", "property": "Mössbauer parameters", "of": {"nucleus": "119Sn"}, "method": {"name": "r²SCAN", "program": "dft", "known_error": "In our tests its isomer shifts missed 27 measured ones by 0.12 mm/s on average, and its splittings were typically a quarter off, and too large for tin(II)."}, "notes": ["The parameters are for atoms at rest. Velocities are for the γ ray of 23.87 keV. The splitting has the sign of eQVzz, for the excited level's tabulated quadrupole moment Q of −132 mb (Stone, IAEA, INDC(NDS)-0833, 2021).", "The hyperfine field rests on the calculated magnetic order, leaves out its orbital and dipolar parts, and isn't given as a value. At Sb in Pd₂MnSb it was 15% too large (Phys. Rev. C 13, OSTI 7362589).", "The isomer shift is against CaSnO₃ or SnO₂, from the density at the nucleus by a straight line that is fitted to the measured shifts of 27 sites. How well it ranks similar crystals hasn't been tested.", "Spin–orbit coupling is left out, which can move the gradients at and beside Sn. In our tests it moved some heavy elements' by next to nothing, and Bi's in Bi₂Se₃ by over half.", "The gradients are those of the magnetic state, whose order, uneven filling of the orbitals or slight distortion can give a site a gradient or an asymmetry that the structure's symmetry forbids."], "caution": "The crystal's structure or ground state is in some doubt; see the notes after the results.", "values": {"sites": {"Sn": {"isomer_shift_mm_per_s": 1.7, "quadrupole_splitting_mm_per_s": 1.08, "Vzz_1e21_V_per_m2": -13.1, "asymmetry": 0, "Vzz_axis": "along c", "contact_hyperfine_field_T": null}}}, "structure": {"origin_choice": 2, "cell": {"a": 4.268, "c": 10.455}, "sites": [["Sr", "2c", 0.25, 0.25, 0.2343], ["Rh", "2a", 0.75, 0.25, 0], ["Rh", "2c", 0.25, 0.25, 0.6624], ["Sn", "2b", 0.75, 0.25, 0.5], ["P", "2c", 0.25, 0.25, 0.8837]], "relaxed_in": "r²SCAN", "starting_structure": "a calculated one from the Open Quantum Materials Database"}, "ground_state": {"method": "r²SCAN", "program": "dft", "energy_above_hull_meV_per_atom": 65, "magnetic_order": "antiferromagnetic", "kind_of_order_is_decided_in_this_method": false}, "notes_on_the_results": {"notes": ["At Sn the calculation gives a contact hyperfine field of zero.", "By Löwdin's projections, Sn's valence shell holds 1.27 s and 2.68 p electrons, of which the p orbital along the axis of Vzz holds 1.02 electrons, and the two across it 0.83 each on average. These counts move charge from anions to cations, so they compare only between sites with like neighbours, and to about 0.03 electron. In our tests an imbalance of under 0.2 electron followed the gradient poorly. In a few test crystals an s electron was worth about +3.6 mm/s of shift, and a p electron −0.4.", "The remaining notes are on the crystal's structure and ground state.", "The magnetic order is undecided, since the lowest states are too close to rank with confidence. DFT often gives a metal weak moments that the real one lacks, so this one's may not be real."]}, "run_times": {"this_property": ["r²SCAN single point with electric field gradients, 2 runs (20 atoms, spin-polarised): 35 s (256 k-points) and 47 s (484 k-points) on 16 vCPUs (AMD EPYC).", "r²SCAN single point (20 atoms, 256 k-points, spin-polarised): 31 s on 16 vCPUs (AMD EPYC).", "Together these used 30 vCPU-minutes."]}}